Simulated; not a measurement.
{"material": "amorphous Nb₀.₉Hf₀.₁O₂.₁N₀.₂₃ on InAs", "family": "amorphous insulators on silicon, germanium and other cubic channels", "design": {"channel": "InAs", "host": "Nb", "guest": "Hf", "share": 0.1, "nitrogen": 0.1}, "what": "one periodic stack of amorphous Nb₀.₉Hf₀.₁O₂.₁N₀.₂₃ and InAs(001), with two interfaces", "formula": "Hf5In48Nb42As40N12O109", "method": "A stack is periodic, with two abrupt interfaces on InAs(001), and has no native oxide, interlayer, hydrogen or fixed charge. Both of the channel's faces end in In. The insulator has just enough extra anions to take the electrons of the faces' cut bonds. The insulator was melted and quenched between the faces by the learned potential PET-MAD, with every mass set to 25 u, under restraints that keep the channel whole, its back bonds free of anions, the anions apart and the film unpolarised. Then r²SCAN relaxed it for up to about eight steps at one k-point, with the channel's inner planes held, and lined up the two sides by the potentials at their atoms. The insulator's edges are medians over 6 cells of the glass alone, which PET-MAD quenched and r²SCAN relaxed. They are from PBE0 with 1/ε∞ of exact exchange, in one snapshot of PET-MAD's zero-point and 300 K vibrations. The channel's edges are HSE06's at r²SCAN's lattice, with the valence edge raised as spin–orbit coupling raises r²SCAN's. The code is our DFT code, but for the channel's lattice and spin–orbit shift and the glass's ε∞, which are VASP's.", "check_against_measurements": {"summary": "This method failed its check, against internal photoemission from one group on 12 channels and photoemission from seven groups on silicon. Between channels, a change in the insulator's conduction edge over the channel's valence edge was 0.68 eV off (root mean square), where 0.5 was allowed and predicting no change gives 0.70. A change of insulator was 0.69 eV off for electrons, against 0.64, and 0.87 for holes, against 0.92. Without silica, both were about twice as far off as predicting no change. Against internal photoemission, the conduction edges of insulators other than silica lay 0.5 eV too low on silicon, on average, and 0.5 eV too high on germanium. Barriers for holes were 0.7 eV too high on average, and Al₂O₃'s and HfO₂'s on silicon 0.9 to 2.3 eV too high. Nine of the alloy channels weren't compared, SiGe among them. The channel's gap, which the barrier for electrons subtracts, is unchecked, as are the density, the permittivity and the bonds.", "properties": {}}, "caveats": ["The potential feels no long-range field, and it sets where the ions near the interface end up, and so the interface's dipole. Melting eight pairs again in r²SCAN moved their mean barriers by up to 0.7 eV, and the standard errors leave that out.", "A stack has a gap if r²SCAN gives it over 0.3 eV at its one k-point. The others are averaged in, and the mean is unsound if they are the majority.", "By our own rule, a cell is partly crystallised if its cations' strongest Bragg peak is over half a perfect crystal's. Glassy ones have 0.15 to 0.4 of it, and some lie between.", "The hybrid's gaps of these glasses can miss those of real films by about 2 eV either way. Silica's is 9.9 eV against a measured 8.9 (Afanas'ev and Stesmans, 2000)."], "this_stack": {"electron_barrier_ev": 2.265, "hole_barrier_ev": 1.978, "r2scan_gap_at_one_k_point_ev": 1.148}, "mean_of_all_stacks": {"electron_barrier_ev": 1.987, "hole_barrier_ev": 2.255, "percent_with_a_gap": 90.0}, "partly_crystallised": false, "strongest_bragg_peak_of_the_cations": 0.285, "mean_atom_of_the_channel_faces": {"bonds_to_insulator_anions": 2.312, "bonds_to_insulator_cations": 0.125, "bonds_along_the_face": 0.0, "share_with_under_four_bonds": 0.0}, "largest_force_left_ev_angstrom": 0.156, "quench_ps": 13.8, "structure_from_learned_potential": {"lattice_angstrom": [[12.219, 0.0, 0.0], [0.0, 12.219, 0.0], [0.0, 0.0, 38.528]], "sites_fractional": [["In", 0.9722, 0.9871, 0.3898], ["In", 0.2567, 0.2395, 0.3995], ["In", 0.9977, 0.4833, 0.3894], ["In", 0.2163, 0.7176, 0.3995], ["In", 0.5427, 0.0485, 0.4099], ["In", 0.7549, 0.2652, 0.3963], ["In", 0.5256, 0.5127, 0.4035], ["In", 0.7246, 0.7612, 0.3947], ["As", 0.1408, 0.3694, 0.3555], ["As", 0.3874, 0.121, 0.3612], ["As", 0.1231, 0.869, 0.3596], ["As", 0.3762, 0.6213, 0.3632], ["As", 0.6238, 0.3827, 0.3577], ["As", 0.8706, 0.1332, 0.3512], ["As", 0.6049, 0.8909, 0.3575], ["As", 0.864, 0.6253, 0.3597], ["In", 0.0052, 0.2515, 0.3159], ["In", 0.2539, 0.0021, 0.3192], ["In", 0.9953, 0.7471, 0.318], ["In", 0.258, 0.5037, 0.3174], ["In", 0.4976, 0.2512, 0.3181], ["In", 0.7457, 0.9966, 0.3168], ["In", 0.4966, 0.7505, 0.3189], ["In", 0.7494, 0.5011, 0.3167], ["As", 0.125, 0.125, 0.2775], ["As", 0.375, 0.375, 0.2775], ["As", 0.125, 0.625, 0.2775], ["As", 0.375, 0.875, 0.2775], ["As", 0.625, 0.125, 0.2775], ["As", 0.875, 0.375, 0.2775], ["As", 0.625, 0.625, 0.2775], ["As", 0.875, 0.875, 0.2775], ["In", 0.0, 0.0, 0.2379], ["In", 0.25, 0.25, 0.2379], ["In", 0.0, 0.5, 0.2379], ["In", 0.25, 0.75, 0.2379], ["In", 0.5, 0.0, 0.2379], ["In", 0.75, 0.25, 0.2379], ["In", 0.5, 0.5, 0.2379], ["In", 0.75, 0.75, 0.2379], ["As", 0.125, 0.375, 0.1982], ["As", 0.375, 0.125, 0.1982], ["As", 0.125, 0.875, 0.1982], ["As", 0.375, 0.625, 0.1982], ["As", 0.625, 0.375, 0.1982], ["As", 0.875, 0.125, 0.1982], ["As", 0.625, 0.875, 0.1982], ["As", 0.875, 0.625, 0.1982], ["In", 0.0, 0.25, 0.1586], ["In", 0.25, 0.0, 0.1586], ["In", 0.0, 0.75, 0.1586], ["In", 0.25, 0.5, 0.1586], ["In", 0.5, 0.25, 0.1586], ["In", 0.75, 0.0, 0.1586], ["In", 0.5, 0.75, 0.1586], ["In", 0.75, 0.5, 0.1586], ["As", 0.125, 0.125, 0.1189], ["As", 0.375, 0.375, 0.1189], ["As", 0.125, 0.625, 0.1189], ["As", 0.375, 0.875, 0.1189], ["As", 0.625, 0.125, 0.1189], ["As", 0.875, 0.375, 0.1189], ["As", 0.625, 0.625, 0.1189], ["As", 0.875, 0.875, 0.1189], ["In", 0.997, 0.0039, 0.0802], ["In", 0.2488, 0.2515, 0.0803], ["In", 0.9915, 0.5074, 0.081], ["In", 0.2549, 0.7465, 0.0804], ["In", 0.4987, 0.0048, 0.0783], ["In", 0.7435, 0.2579, 0.0772], ["In", 0.4981, 0.5054, 0.0792], ["In", 0.752, 0.7479, 0.0785], ["As", 0.1332, 0.3943, 0.0444], ["As", 0.3715, 0.1357, 0.0379], ["As", 0.1167, 0.8651, 0.0439], ["As", 0.3878, 0.6402, 0.0384], ["As", 0.6092, 0.3853, 0.0344], ["As", 0.8822, 0.1366, 0.0391], ["As", 0.6271, 0.8796, 0.0383], ["As", 0.8532, 0.6041, 0.0386], ["In", 0.0035, 0.2843, 0.0056], ["In", 0.2541, 0.9819, 0.009], ["In", 0.0058, 0.7158, 0.0096], ["In", 0.2575, 0.5108, 0.0024], ["In", 0.451, 0.2917, 0.9951], ["In", 0.7492, 0.0129, 0.0022], ["In", 0.4878, 0.7874, 0.9939], ["In", 0.6781, 0.5337, 0.9865], ["Nb", 0.1613, 0.5939, 0.8597], ["N", 0.501, 0.243, 0.943], ["Nb", 0.1855, 0.8929, 0.8478], ["O", 0.8817, 0.4732, 0.8935], ["Nb", 0.5201, 0.772, 0.9], ["O", 0.5932, 0.9966, 0.5355], ["O", 0.4923, 0.4348, 0.4499], ["O", 0.2161, 0.2472, 0.9065], ["Nb", 0.3441, 0.896, 0.4674], ["O", 0.2805, 0.78, 0.5274], ["N", 0.677, 0.4095, 0.7572], ["O", 0.8307, 0.686, 0.9046], ["O", 0.4264, 0.1693, 0.8716], ["O", 0.9227, 0.3384, 0.4116], ["O", 0.4714, 0.3143, 0.737], ["O", 0.2768, 0.508, 0.8376], ["O", 0.8298, 0.7777, 0.7637], ["O", 0.1046, 0.925, 0.5382], ["O", 0.5491, 0.5491, 0.8442], ["O", 0.3106, 0.6112, 0.959], ["O", 0.5709, 0.7867, 0.945], ["O", 0.4265, 0.8349, 0.5832], ["Nb", 0.3071, 0.3622, 0.5596], ["N", 0.7079, 0.1097, 0.4162], ["Nb", 0.5322, 0.4505, 0.7496], ["O", 0.4342, 0.8946, 0.7604], ["O", 0.1356, 0.233, 0.4375], ["Nb", 0.967, 0.3626, 0.5241], ["O", 0.7614, 0.6021, 0.8397], ["O", 0.0765, 0.6974, 0.5655], ["O", 0.3543, 0.0299, 0.5539], ["O", 0.8555, 0.4098, 0.6292], ["O", 0.4137, 0.8877, 0.9], ["O", 0.6417, 0.903, 0.7276], ["O", 0.6916, 0.6924, 0.708], ["O", 0.6607, 0.1861, 0.846], ["O", 0.5034, 0.9989, 0.8348], ["O", 0.5254, 0.3247, 0.6341], ["O", 0.0537, 0.2673, 0.4931], ["Nb", 0.6153, 0.6445, 0.4793], ["O", 0.233, 0.5081, 0.5835], ["Nb", 0.3089, 0.9362, 0.9336], ["O", 0.4805, 0.32, 0.8286], ["O", 0.6209, 0.6506, 0.4282], ["O", 0.1994, 0.3024, 0.5953], ["Hf", 0.9752, 0.2323, 0.4472], ["O", 0.5219, 0.2061, 0.4373], ["O", 0.6575, 0.8359, 0.6043], ["O", 0.9596, 0.775, 0.9602], ["O", 0.0901, 0.6076, 0.4193], ["O", 0.0084, 0.0908, 0.9146], ["Nb", 0.1196, 0.5446, 0.5571], ["O", 0.4807, 0.634, 0.5005], ["N", 0.866, 0.3265, 0.7084], ["Nb", 0.5758, 0.6449, 0.6805], ["Nb", 0.4587, 0.8807, 0.8078], ["O", 0.6589, 0.5809, 0.6446], ["O", 0.9804, 0.477, 0.5667], ["O", 0.1387, 0.0796, 0.583], ["O", 0.1041, 0.2123, 0.9694], ["O", 0.4228, 0.1621, 0.7863], ["N", 0.4071, 0.4012, 0.8919], ["O", 0.4008, 0.9793, 0.4331], ["Nb", 0.5043, 0.1123, 0.5505], ["O", 0.3406, 0.3959, 0.9705], ["Nb", 0.4992, 0.9046, 0.7125], ["O", 0.6159, 0.8249, 0.7976], ["O", 0.5234, 0.7268, 0.6403], ["O", 0.83, 0.2139, 0.7844], ["O", 0.7611, 0.0016, 0.4899], ["O", 0.2109, 0.7989, 0.9333], ["O", 0.6775, 0.1618, 0.9848], ["O", 0.3985, 0.2458, 0.5719], ["Nb", 0.8566, 0.3817, 0.9307], ["O", 0.8654, 0.2869, 0.487], ["O", 0.8016, 0.9615, 0.8079], ["O", 0.4658, 0.1677, 0.5069], ["O", 0.3207, 0.0949, 0.9326], ["N", 0.6209, 0.113, 0.7862], ["Nb", 0.4737, 0.2934, 0.4707], ["Nb", 0.1268, 0.7802, 0.5272], ["O", 0.3026, 0.9175, 0.8181], ["O", 0.2335, 0.5528, 0.9041], ["Nb", 0.1637, 0.6586, 0.9363], ["O", 0.4821, 0.9311, 0.664], ["N", 0.6768, 0.7658, 0.5005], ["O", 0.1681, 0.9982, 0.9607], ["O", 0.9075, 0.7608, 0.8431], ["O", 0.8166, 0.3955, 0.5374], ["O", 0.7836, 0.6352, 0.5882], ["O", 0.4451, 0.4894, 0.7877], ["Nb", 0.3748, 0.25, 0.9074], ["O", 0.0198, 0.5583, 0.8411], ["O", 0.9425, 0.3995, 0.969], ["O", 0.2431, 0.9874, 0.4904], ["O", 0.6618, 0.1967, 0.7237], ["Nb", 0.8946, 0.9129, 0.8437], ["O", 0.4788, 0.7556, 0.7068], ["Nb", 0.082, 0.2119, 0.5964], ["Nb", 0.539, 0.3435, 0.5904], ["Hf", 0.8465, 0.0582, 0.9097], ["O", 0.8492, 0.075, 0.8585], ["O", 0.6392, 0.6344, 0.7787], ["Hf", 0.4372, 0.7519, 0.5368], ["O", 0.6044, 0.2142, 0.568], ["O", 0.6256, 0.9236, 0.4448], ["O", 0.1773, 0.4467, 0.4633], ["O", 0.8403, 0.234, 0.9225], ["O", 0.1126, 0.6126, 0.9812], ["N", 0.9374, 0.0753, 0.4374], ["Nb", 0.8887, 0.6151, 0.8643], ["Nb", 0.2071, 0.3141, 0.483], ["O", 0.0542, 0.6409, 0.9015], ["O", 0.2176, 0.1917, 0.5238], ["O", 0.7501, 0.6882, 0.9703], ["N", 0.1898, 0.7396, 0.8519], ["Nb", 0.9436, 0.349, 0.6647], ["O", 0.4241, 0.4474, 0.5731], ["Nb", 0.5166, 0.8989, 0.616], ["O", 0.5131, 0.5304, 0.707], ["O", 0.549, 0.6613, 0.5671], ["Nb", 0.7326, 0.3813, 0.4878], ["O", 0.4587, 0.066, 0.7184], ["O", 0.7205, 0.3666, 0.4413], ["O", 0.3418, 0.3606, 0.5099], ["Nb", 0.628, 0.9105, 0.4939], ["O", 0.324, 0.2727, 0.4508], ["O", 0.1449, 0.3964, 0.5323], ["Nb", 0.653, 0.2206, 0.9422], ["Nb", 0.2186, 0.0478, 0.5372], ["O", 0.0512, 0.7441, 0.4868], ["Nb", 0.6172, 0.6766, 0.8259], ["Hf", 0.813, 0.4773, 0.5852], ["Nb", 0.4269, 0.4558, 0.8397], ["O", 0.6418, 0.7666, 0.8687], ["N", 0.4648, 0.8647, 0.4976], ["O", 0.1779, 0.6031, 0.5148], ["N", 0.3726, 0.9006, 0.9767], ["O", 0.516, 0.0372, 0.6], ["O", 0.6032, 0.3265, 0.5027], ["O", 0.2025, 0.9687, 0.8884], ["O", 0.0136, 0.2222, 0.6401], ["Nb", 0.7928, 0.0096, 0.4416], ["O", 0.8018, 0.9472, 0.9546], ["N", 0.4479, 0.6404, 0.9004], ["Nb", 0.1446, 0.1296, 0.9328], ["O", 0.8366, 0.8816, 0.4135], ["O", 0.6565, 0.4439, 0.5847], ["O", 0.0415, 0.9428, 0.8333], ["Nb", 0.5134, 0.1585, 0.8263], ["O", 0.983, 0.2546, 0.5619], ["Nb", 0.6423, 0.6796, 0.6033], ["Nb", 0.5213, 0.168, 0.7459], ["Nb", 0.7524, 0.1164, 0.8124], ["O", 0.274, 0.7736, 0.447], ["O", 0.7155, 0.5362, 0.4925], ["Nb", 0.8244, 0.7858, 0.9415], ["Nb", 0.409, 0.5236, 0.9293], ["Hf", 0.0864, 0.5857, 0.4713], ["O", 0.0471, 0.4403, 0.6723], ["O", 0.5314, 0.5277, 0.9582], ["O", 0.4619, 0.745, 0.8315], ["O", 0.7125, 0.3916, 0.9482], ["O", 0.6819, 0.1003, 0.9154], ["O", 0.8609, 0.8988, 0.8937], ["Nb", 0.6952, 0.7677, 0.7533], ["O", 0.9761, 0.4918, 0.4934], ["Nb", 0.7686, 0.2922, 0.7424]]}, "structure_after_r2scan": {"lattice_angstrom": [[12.219, 0.0, 0.0], [0.0, 12.219, 0.0], [0.0, 0.0, 38.528]], "sites_fractional": [["In", 0.9747, 0.9839, 0.389], ["In", 0.2551, 0.2408, 0.3995], ["In", 0.993, 0.483, 0.3895], ["In", 0.2153, 0.7094, 0.3996], ["In", 0.5358, 0.0475, 0.4052], ["In", 0.7549, 0.2535, 0.3964], ["In", 0.5267, 0.5057, 0.4049], ["In", 0.7121, 0.7704, 0.4007], ["As", 0.1394, 0.371, 0.3559], ["As", 0.3822, 0.1237, 0.3599], ["As", 0.1259, 0.8648, 0.3596], ["As", 0.3779, 0.6161, 0.3637], ["As", 0.6261, 0.3791, 0.3583], ["As", 0.874, 0.1312, 0.3507], ["As", 0.6037, 0.8881, 0.3562], ["As", 0.8584, 0.629, 0.3623], ["In", 0.0062, 0.2532, 0.316], ["In", 0.2521, 0.9997, 0.3191], ["In", 0.992, 0.744, 0.3192], ["In", 0.2574, 0.5033, 0.3177], ["In", 0.4987, 0.2524, 0.3182], ["In", 0.7455, 0.9956, 0.3172], ["In", 0.4948, 0.747, 0.319], ["In", 0.7511, 0.5026, 0.318], ["As", 0.125, 0.125, 0.2775], ["As", 0.375, 0.375, 0.2775], ["As", 0.125, 0.625, 0.2775], ["As", 0.375, 0.875, 0.2775], ["As", 0.625, 0.125, 0.2775], ["As", 0.875, 0.375, 0.2775], ["As", 0.625, 0.625, 0.2775], ["As", 0.875, 0.875, 0.2775], ["In", 0.0, 0.0, 0.2379], ["In", 0.25, 0.25, 0.2379], ["In", 0.0, 0.5, 0.2379], ["In", 0.25, 0.75, 0.2379], ["In", 0.5, 0.0, 0.2379], ["In", 0.75, 0.25, 0.2379], ["In", 0.5, 0.5, 0.2379], ["In", 0.75, 0.75, 0.2379], ["As", 0.125, 0.375, 0.1982], ["As", 0.375, 0.125, 0.1982], ["As", 0.125, 0.875, 0.1982], ["As", 0.375, 0.625, 0.1982], ["As", 0.625, 0.375, 0.1982], ["As", 0.875, 0.125, 0.1982], ["As", 0.625, 0.875, 0.1982], ["As", 0.875, 0.625, 0.1982], ["In", 0.0, 0.25, 0.1586], ["In", 0.25, 0.0, 0.1586], ["In", 0.0, 0.75, 0.1586], ["In", 0.25, 0.5, 0.1586], ["In", 0.5, 0.25, 0.1586], ["In", 0.75, 0.0, 0.1586], ["In", 0.5, 0.75, 0.1586], ["In", 0.75, 0.5, 0.1586], ["As", 0.125, 0.125, 0.1189], ["As", 0.375, 0.375, 0.1189], ["As", 0.125, 0.625, 0.1189], ["As", 0.375, 0.875, 0.1189], ["As", 0.625, 0.125, 0.1189], ["As", 0.875, 0.375, 0.1189], ["As", 0.625, 0.625, 0.1189], ["As", 0.875, 0.875, 0.1189], ["In", 0.9996, 0.001, 0.0798], ["In", 0.2518, 0.2475, 0.0797], ["In", 0.9909, 0.5065, 0.0797], ["In", 0.2541, 0.746, 0.0803], ["In", 0.5023, 0.0007, 0.0772], ["In", 0.7474, 0.2539, 0.0757], ["In", 0.5039, 0.4987, 0.0784], ["In", 0.7531, 0.7457, 0.0774], ["As", 0.1298, 0.3853, 0.0438], ["As", 0.3751, 0.1309, 0.037], ["As", 0.1178, 0.8624, 0.0423], ["As", 0.3833, 0.629, 0.0394], ["As", 0.6157, 0.3818, 0.0321], ["As", 0.8855, 0.1286, 0.037], ["As", 0.6244, 0.8697, 0.0358], ["As", 0.8502, 0.5997, 0.0364], ["In", 0.0165, 0.2657, 0.0022], ["In", 0.2602, 0.9758, 0.0075], ["In", 0.0074, 0.7103, 0.0087], ["In", 0.2566, 0.4991, 0.0023], ["In", 0.4571, 0.2844, 0.9931], ["In", 0.7535, 0.0005, 0.0004], ["In", 0.4819, 0.7616, 0.9938], ["In", 0.6767, 0.5229, 0.9791], ["Nb", 0.1778, 0.5805, 0.8587], ["N", 0.5045, 0.2245, 0.9424], ["Nb", 0.2026, 0.8827, 0.8492], ["O", 0.8946, 0.4538, 0.8881], ["Nb", 0.5082, 0.7224, 0.8962], ["O", 0.5995, 0.9774, 0.5351], ["O", 0.4953, 0.4242, 0.4505], ["O", 0.2176, 0.2114, 0.9055], ["Nb", 0.3518, 0.8826, 0.466], ["O", 0.2928, 0.7692, 0.5256], ["N", 0.671, 0.3736, 0.7577], ["O", 0.8507, 0.6664, 0.9025], ["O", 0.4335, 0.1409, 0.8705], ["O", 0.9255, 0.3365, 0.412], ["O", 0.4608, 0.2973, 0.7368], ["O", 0.2935, 0.4989, 0.8379], ["O", 0.839, 0.7396, 0.7619], ["O", 0.1167, 0.9105, 0.5357], ["O", 0.5773, 0.5261, 0.843], ["O", 0.3092, 0.5925, 0.9571], ["O", 0.5328, 0.7236, 0.9435], ["O", 0.4359, 0.8229, 0.5837], ["Nb", 0.3131, 0.345, 0.5603], ["N", 0.7014, 0.0937, 0.4131], ["Nb", 0.5306, 0.4282, 0.7524], ["O", 0.466, 0.8679, 0.7654], ["O", 0.1359, 0.2256, 0.4373], ["Nb", 0.971, 0.3504, 0.5251], ["O", 0.787, 0.595, 0.836], ["O", 0.0883, 0.6849, 0.5666], ["O", 0.3625, 0.0144, 0.5525], ["O", 0.8589, 0.3852, 0.6295], ["O", 0.4105, 0.85, 0.8986], ["O", 0.6558, 0.8806, 0.7288], ["O", 0.6892, 0.6705, 0.7078], ["O", 0.6845, 0.1714, 0.8457], ["O", 0.5422, 0.9869, 0.8344], ["O", 0.5332, 0.3026, 0.6332], ["O", 0.0578, 0.2579, 0.4931], ["Nb", 0.6178, 0.6311, 0.4813], ["O", 0.2388, 0.494, 0.5846], ["Nb", 0.3164, 0.9105, 0.9332], ["O", 0.5071, 0.3072, 0.8364], ["O", 0.6177, 0.6414, 0.43], ["O", 0.2042, 0.2856, 0.5952], ["Hf", 0.9752, 0.2287, 0.4474], ["O", 0.5208, 0.1969, 0.4367], ["O", 0.6639, 0.8187, 0.6031], ["O", 0.9659, 0.7607, 0.9579], ["O", 0.092, 0.5993, 0.42], ["O", 0.0011, 0.0755, 0.9196], ["Nb", 0.1261, 0.5309, 0.5584], ["O", 0.4851, 0.6179, 0.5025], ["N", 0.856, 0.2889, 0.7079], ["Nb", 0.569, 0.628, 0.6827], ["Nb", 0.4795, 0.8684, 0.8127], ["O", 0.6432, 0.5575, 0.6457], ["O", 0.9844, 0.4655, 0.5672], ["O", 0.1449, 0.0629, 0.5814], ["O", 0.1265, 0.1789, 0.9727], ["O", 0.4417, 0.1479, 0.7902], ["N", 0.3979, 0.3671, 0.8927], ["O", 0.4133, 0.9577, 0.4305], ["Nb", 0.5131, 0.095, 0.5502], ["O", 0.3341, 0.3794, 0.9706], ["Nb", 0.5134, 0.8908, 0.7141], ["O", 0.6475, 0.7999, 0.8023], ["O", 0.5293, 0.7185, 0.641], ["O", 0.8502, 0.1959, 0.7831], ["O", 0.7543, 0.0007, 0.4877], ["O", 0.2145, 0.7755, 0.932], ["O", 0.6905, 0.154, 0.9829], ["O", 0.4053, 0.2278, 0.571], ["Nb", 0.8648, 0.3622, 0.9248], ["O", 0.8697, 0.2745, 0.4888], ["O", 0.8271, 0.9463, 0.804], ["O", 0.4763, 0.1536, 0.5063], ["O", 0.3305, 0.0694, 0.9345], ["N", 0.6423, 0.1154, 0.7824], ["Nb", 0.4764, 0.2817, 0.4715], ["Nb", 0.1373, 0.7639, 0.5275], ["O", 0.3275, 0.9097, 0.8225], ["O", 0.2276, 0.5265, 0.9044], ["Nb", 0.1619, 0.639, 0.9359], ["O", 0.5143, 0.9224, 0.6657], ["N", 0.6836, 0.7485, 0.5048], ["O", 0.1718, 0.9674, 0.9597], ["O", 0.9314, 0.749, 0.8424], ["O", 0.8195, 0.3844, 0.538], ["O", 0.7863, 0.6174, 0.5929], ["O", 0.4537, 0.4591, 0.7932], ["Nb", 0.3767, 0.214, 0.9073], ["O", 0.0423, 0.5451, 0.8374], ["O", 0.9625, 0.3649, 0.9605], ["O", 0.2556, 0.9797, 0.4884], ["O", 0.6505, 0.1698, 0.7185], ["Nb", 0.9131, 0.9013, 0.8416], ["O", 0.477, 0.7454, 0.7067], ["Nb", 0.0875, 0.1933, 0.5964], ["Nb", 0.546, 0.3257, 0.5898], ["Hf", 0.8437, 0.039, 0.9084], ["O", 0.8645, 0.0539, 0.8572], ["O", 0.6382, 0.6109, 0.7783], ["Hf", 0.4483, 0.7445, 0.5373], ["O", 0.6134, 0.1978, 0.5667], ["O", 0.656, 0.8814, 0.4433], ["O", 0.1859, 0.4373, 0.4636], ["O", 0.8304, 0.2177, 0.9153], ["O", 0.1116, 0.5995, 0.9816], ["N", 0.934, 0.0736, 0.4359], ["Nb", 0.9162, 0.6025, 0.8627], ["Nb", 0.2105, 0.3036, 0.4834], ["O", 0.0585, 0.628, 0.898], ["O", 0.2233, 0.1792, 0.523], ["O", 0.746, 0.679, 0.9639], ["N", 0.2063, 0.7305, 0.8534], ["Nb", 0.9408, 0.3192, 0.6659], ["O", 0.4291, 0.4301, 0.5743], ["Nb", 0.5294, 0.8848, 0.6168], ["O", 0.5097, 0.5169, 0.7113], ["O", 0.5508, 0.6433, 0.5685], ["Nb", 0.7344, 0.3677, 0.4895], ["O", 0.4529, 0.0406, 0.7231], ["O", 0.7227, 0.3412, 0.4435], ["O", 0.3476, 0.3451, 0.5101], ["Nb", 0.6375, 0.8907, 0.4938], ["O", 0.3264, 0.2615, 0.4506], ["O", 0.1512, 0.3848, 0.5328], ["Nb", 0.6584, 0.2056, 0.94], ["Nb", 0.2269, 0.0346, 0.5359], ["O", 0.0561, 0.7305, 0.4879], ["Nb", 0.6438, 0.6552, 0.8268], ["Hf", 0.818, 0.4613, 0.587], ["Nb", 0.442, 0.4498, 0.8458], ["O", 0.6477, 0.7233, 0.877], ["N", 0.4773, 0.8489, 0.4944], ["O", 0.1844, 0.5905, 0.5156], ["N", 0.3741, 0.8817, 0.9772], ["O", 0.5248, 0.0228, 0.5996], ["O", 0.6017, 0.3217, 0.5047], ["O", 0.203, 0.9582, 0.8907], ["O", 0.0182, 0.1993, 0.6396], ["Nb", 0.7917, 0.0029, 0.4401], ["O", 0.8035, 0.9313, 0.9527], ["N", 0.442, 0.5815, 0.89], ["Nb", 0.1463, 0.0991, 0.9331], ["O", 0.8466, 0.8798, 0.4103], ["O", 0.6612, 0.4288, 0.5849], ["O", 0.0618, 0.9302, 0.8319], ["Nb", 0.5353, 0.1559, 0.8294], ["O", 0.99, 0.2427, 0.5621], ["Nb", 0.6413, 0.6599, 0.6053], ["Nb", 0.5191, 0.1554, 0.7456], ["Nb", 0.7677, 0.0994, 0.8096], ["O", 0.276, 0.7625, 0.4468], ["O", 0.7226, 0.5226, 0.49], ["Nb", 0.8332, 0.7722, 0.9372], ["Nb", 0.3998, 0.4896, 0.9282], ["Hf", 0.0915, 0.5736, 0.4723], ["O", 0.0403, 0.4105, 0.677], ["O", 0.5266, 0.491, 0.9551], ["O", 0.4843, 0.7324, 0.837], ["O", 0.725, 0.3811, 0.9454], ["O", 0.6789, 0.0796, 0.9149], ["O", 0.8642, 0.8801, 0.8918], ["Nb", 0.7024, 0.7422, 0.7544], ["O", 0.9814, 0.4791, 0.4936], ["Nb", 0.7611, 0.2531, 0.7427]]}, "definitions": "The barrier for holes is the channel's valence edge less the insulator's, and that for electrons is the insulator's conduction edge less the channel's. By our own rule, the glass's valence edge passes over one filled level for every 20 anions, which in oxides usually puts it 0.2 to 0.7 eV under the highest, and with nitrogen can put it further. Its conduction edge passes over up to as many empty levels that are spread over fewer than ten atoms.", "run_times": ["r²SCAN and HSE06 on the channel's crystal in our DFT code (8 atoms): 52 s on 16 vCPUs (AMD EPYC).", "melt, quench and vibrations of the glass with PET-MAD, 6 runs (100 atoms): 1,738 to 2,160 s each on 4 vCPUs (AMD EPYC).", "r²SCAN relaxation of the glass in our DFT code, 6 runs (100 atoms): 207 to 495 s each on 16 vCPUs (AMD EPYC, Intel Xeon).", "levels of the glass in our DFT code, once with HSE06 and twice with dielectric-dependent PBE0, 6 runs (100 atoms): 319 to 639 s each on 16 vCPUs (AMD EPYC, Intel Xeon).", "melt and quench of the insulator on the channel with PET-MAD, 10 runs (256 atoms): 662 to 1,524 s each on 16 vCPUs (AMD EPYC, Intel Xeon).", "r²SCAN relaxation of the stack in our DFT code, 10 runs (256 atoms): 535 to 1,210 s each on 16 vCPUs (AMD EPYC, Intel Xeon)."]}